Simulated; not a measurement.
{"formula": "Lu3NbO7", "space_group": "P-1", "property": "electronic permittivity and Born charges", "method": {"name": "HSE06 perturbation theory, with the ions held, on the structure from r²SCAN", "program": "dft", "known_error": "In our tests of HSE06 on 19 crystals without moments, the electronic permittivity was typically 2% from the measured one, and at worst 35% too low."}, "notes": ["Those differ slightly, which adds to the error of any difference between the runs, and can by itself fail a check.", "The indices and the reflectance, at normal incidence, hold well below the gap and above the vibrations, and the polarisability is by Clausius and Mossotti's relation. A single permittivity is a mean over directions, and the single index and the reflectance follow from the mean electronic permittivity. The principal indices are listed lowest first, and the birefringence is their spread.", "Tensors have x along a and y in the plane of a and b, and a Born tensor is that of the atom at its site's listed position, with a row for each direction of the field. An element's sites are numbered in the structure's order.", "The structure's stability wasn't tested in HSE06.", "The remaining notes are on the crystal's structure and ground state.", "In a wide-gap oxide of Ti, V, Nb, Ta, Mo or W, the gap in r²SCAN is typically 0 to 15% below the measured edge of absorption, by our tests."], "caution": "Some of these results are doubtful; see the notes after them.", "values": {"electronic_permittivity": 4.24, "refractive_index": 2.06, "principal_refractive_indices": [2.025, 2.052, 2.098], "birefringence": 0.073, "reflectance_below_the_gap": 0.12, "electronic_polarisability_Å3_per_formula_unit": 17.3, "electronic_permittivity_tensor": [[4.21, 0.13, -0.05], [0.13, 4.31, 0.01], [-0.05, 0.01, 4.19]], "born_charges_e": [{"site": "Lu1", "mean": 3.85, "tensor": [[3.72, 0.16, -0.11], [-0.05, 3.88, 0.06], [-0.07, 0.02, 3.94]]}, {"site": "Lu2", "mean": 3.75, "tensor": [[3.78, 0.56, -0.12], [0.42, 3.82, 0.07], [-0.05, 0.12, 3.64]]}, {"site": "Lu3", "mean": 3.86, "tensor": [[4.07, -0.5, 0.13], [-0.27, 3.9, -0.11], [0, -0.13, 3.62]]}, {"site": "Nb1", "mean": 7.06, "tensor": [[6.96, 0.49, -0.6], [0.46, 7.01, 0.2], [-1.35, 0.77, 7.2]]}, {"site": "Nb2", "mean": 7.11, "tensor": [[6.77, 0.59, 0.19], [0.95, 7.19, 0.22], [0.94, -0.28, 7.37]]}, {"site": "O1", "mean": -2.62, "tensor": [[-2.05, 0.19, -0.19], [0.03, -3.49, 0.6], [-0.1, 0.73, -2.31]]}, {"site": "O2", "mean": -2.68, "tensor": [[-1.92, 0.37, 0.08], [0.15, -4.16, 0.24], [0.07, 0.14, -1.97]]}, {"site": "O3", "mean": -2.94, "tensor": [[-2.05, 0.1, 0.03], [0.09, -1.72, -1.12], [0.04, -1.16, -5.04]]}, {"site": "O4", "mean": -2.64, "tensor": [[-3.87, -0.58, -0.14], [-0.59, -1.99, 0.01], [-0.32, -0.1, -2.06]]}, {"site": "O5", "mean": -2.65, "tensor": [[-3.8, -0.29, 0.38], [-0.27, -1.97, -0.1], [0.58, -0.03, -2.17]]}, {"site": "O6", "mean": -2.49, "tensor": [[-2.25, -0.26, 0.06], [-0.14, -2.69, 0.09], [0.1, 0.05, -2.54]]}, {"site": "O7", "mean": -2.53, "tensor": [[-2.5, -0.3, 0.07], [-0.06, -2.68, 0.05], [-0.05, 0.12, -2.41]]}]}, "structure": {"cell": {"a": 6.228, "b": 6.35, "c": 7.438, "alpha": 73.33, "beta": 89.55, "gamma": 82.2}, "sites": [["Lu", "2i", 0.2651, 0.4609, 0.3851], ["Lu", "2i", 0.2675, 0.4527, 0.8953], ["Lu", "2i", 0.4539, 0.993, 0.749], ["Nb", "1a", 0, 0, 0], ["Nb", "1b", 0, 0, 0.5], ["O", "2i", 0.0729, 0.6614, 0.1104], ["O", "2i", 0.0789, 0.6765, 0.5447], ["O", "2i", 0.0963, 0.9482, 0.7641], ["O", "2i", 0.2937, 0.0687, 0.0204], ["O", "2i", 0.2948, 0.0742, 0.4467], ["O", "2i", 0.4441, 0.3463, 0.6661], ["O", "2i", 0.4632, 0.36, 0.1592]], "relaxed_in": "r²SCAN", "starting_structure": "a guess, made by putting other elements into another crystal's structure, and relaxing or resizing it with learned potentials"}, "ground_state": {"method": "r²SCAN", "program": "dft", "energy_above_hull_meV_per_atom": 27, "magnetic_order": "none"}, "notes_on_the_results": {"notes": ["The field's k-mesh was a little too coarse. So HSE06's response is corrected by two thirds of the change that r²SCAN shows from that mesh to a converged one, since HSE06's electronic permittivity changed by about that share in our tests. Uncorrected, the mean electronic permittivity is 4.19."]}, "run_times": {"this_property": ["HSE06 single point (22 atoms, 12 k-points): 21 s on 16 vCPUs (AMD EPYC).", "HSE06 DFPT permittivity and Born charges with their ground state (22 atoms, 12 k-points): 12 min on 16 vCPUs (AMD EPYC).", "r²SCAN DFPT permittivity and Born charges with their ground state (22 atoms, 12 k-points): 81 s on 16 vCPUs (AMD EPYC).", "r²SCAN DFPT permittivity and Born charges with their ground state (22 atoms, 36 k-points, further k-points of its own for the field's response): 48 s on 16 vCPUs (AMD EPYC).", "Together these used 4.0 vCPU-hours."]}}